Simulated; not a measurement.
{"step": "N2H4* → NH2NH* + H*", "covered_by": "N(CH3)2*, 5 in the cell, or 4.5 a nm²", "face": "Mo(110)", "about": "Part of a network of reactions for the thermal atomic layer deposition of Mo on itself. The slab was cut from the crystal at rev-vdW-DF2's lattice (a = 3.149 Å), and is 6.7 Å thick, with its lowest 50% of atoms held. In rev-vdW-DF2's tests of this slab with Cl, CO and an adatom, a finer k-mesh than the energies' moved an energy of adsorption by up to 0.03 eV (1.5%), a wider cell (where the site was the same) by 0.02 eV (0.8%), and more held layers by 0.02 eV (0.9%), where the percentages are of those energies' mean size. ", "method": "Plane-wave PAW DFT in our DFT code. rev-vdW-DF2 made the structures and vibrations, from starts that learned potentials proposed, and r²SCAN+rVV10, optB88-vdW and RPBE are single points on those structures. optB88-vdW is close kin to rev-vdW-DF2, so their agreement shows little. RPBE has no dispersion, so it binds large fragments too weakly, to the slab and to each other. A star marks what is adsorbed. Energies are electronic, with no zero-point energy unless they say so. PET-MAD ran with D3 dispersion. The slab is Mo64, with its lowest 32 atoms held, in a cell of 1.12 nm² by 25 Å, with a dipole correction. Its k-mesh is 2×2 shifted for structures and 3×3 for energies, which are extrapolated from a Gaussian smearing of 0.2 eV. Each energy had a search for lower electronic states. rev-vdW-DF2's also tested for a magnet, and the other methods have spin only where it found one. In a bond or a structure the slab's atoms are marked (s) and the layer's (l), and z is from the slab's highest atom under the layer alone. Atoms count as bonded within 1.22 times the sum of their covalent radii plus 0.1 Å, and hollows of different stacking aren't told apart. Wavenumbers are with the slab held still, so by the reduced mass the stretch of a bond to one of its atoms is too low, by up to about half where that atom is much the lighter. The layer is held still too, so the stretch of a heavy atom's bond to one of its light atoms can be several times too low. The layer's copies are spectators, and whatever the equation names is added to them. Every structure has that same count, which stay whole on the slab but are arranged anew, and its energy is taken against the layer alone, as its own search arranged it, which needn't be the lowest way. What is added can squeeze the spectators into the rest of a small cell, which can cost more than on a wide face at this coverage. Only a metal atom that is added, bare or in a complex, may bond to spectators, and not if one of its ligands is their like. Any other bond to one counts as another species, and so as another step. Whether such a layer would form, or last at a process's temperature, isn't tested here. Each reactant and product is at its lowest found, in a cell of its own with the whole layer.", "the_layer_alone_in_rev-vdW-DF2": {"copies_by_their_bonds": {"N to 2 Mo": 3, "H to 1 Mo; N to 2 Mo": 2}}, "search": "The learned potential PET-MAD began 18 scans and 40 guesses with the bonds half made, tried tops in 64 further arrangements of the spectators, and refined the lowest. DFT tried 3 of its lowest paths, and a lower one may exist. Moves between sites, of the spectators too, are taken to be faster than the step.", "known_errors": ["Against 15 barriers of small molecules on Ru, Rh, Ir and NiAl, derived from measurements (three are those of functionals that match molecular beams, one of them RPBE), the mean absolute error was 0.41 eV (46% of the mean size) in rev-vdW-DF2, 0.50 (55%) in r²SCAN+rVV10, 0.35 (39%) in optB88-vdW and 0.16 (18%) in RPBE. On average rev-vdW-DF2 put the 7 from the gas 0.56 eV (77%) too low, the 5 splittings on the surface 0.29 eV (31%) too low and the 3 recombinations 0.28 eV (22%) too high. In rev-vdW-DF2, 29 differences between them of over 0.2 eV (0.87 on average) were 58% off, and 86% had the right sign. So rev-vdW-DF2 missed our pass mark (0.2 eV and 25%, with differences under 50% off and 85% right in sign). RPBE met it. Trends between faces are barely tested. No measured case had a halogen, a precursor or a large ligand, or was on Mo or a silicide.", "That check is of clean faces. Among spectators only two values were checked, water's binding among O on Ru and CO's barrier to burning among O on Rh (with 0.44 of a layer, against the measured 0.5), and the mean absolute error was 0.18 eV (20% of the mean size) in rev-vdW-DF2, 0.33 (37%) in r²SCAN+rVV10, 0.18 (21%) in optB88-vdW and 0.27 (30%) in RPBE. These are too few for a pass.", "A lower arrangement may exist. A fragment that is no step's reactant has seldom had such a start.", "Of 161 random states and tops on covered faces, a search twice as long from another seed found one lower by over 0.1 eV for 29 (18%), by 1.12 eV at most, and only a higher one for 25. It found one for 1 of the 2 that had none.", "In 14 random cases with no spin in the narrower cells, VASP's r²SCAN+rVV10 gave the saddles' heights over their two ends within 0.008 eV of this program's on average (1.0% of their mean size), and 0.04 eV at worst."], "outcome": "The top is a saddle that was converged on DFT's forces, with a negative curvature along its mode. DFT relaxations from its two sides gave the structures before and after it. Those could stop at 0.05 eV/Å, so either may be a shelf and no true minimum.", "top_above_the_reactants_eV": {"covered": {"rev-vdW-DF2": 0.45, "r²SCAN+rVV10": 0.43, "optB88-vdW": 0.58, "RPBE": 0.95, "range": "0.52 eV, 86% of their mean size (0.15 eV without RPBE)"}, "clean": {"rev-vdW-DF2": 0.58, "r²SCAN+rVV10": 0.59, "optB88-vdW": 0.63, "RPBE": 0.69}}, "top_above_the_free_molecule_eV": {"covered": {"rev-vdW-DF2": -0.25, "r²SCAN+rVV10": -0.34, "optB88-vdW": -0.23, "RPBE": 1.1, "range": "1.44 eV, 300% of their mean size (0.11 eV without RPBE)", "signs": "differ, but only by RPBE's"}, "clean": {"rev-vdW-DF2": -1.15, "r²SCAN+rVV10": -1.29, "optB88-vdW": -1.09, "RPBE": -0.22}}, "top_above_the_products_eV": {"covered": {"rev-vdW-DF2": 1.76, "r²SCAN+rVV10": 1.81, "optB88-vdW": 1.85, "RPBE": 2.11, "range": "0.35 eV, 19% of their mean size (0.09 eV without RPBE)"}, "clean": {"rev-vdW-DF2": 1.83, "r²SCAN+rVV10": 1.93, "optB88-vdW": 1.87, "RPBE": 1.81}}, "reaction_energy_eV": {"covered": {"rev-vdW-DF2": -1.31, "r²SCAN+rVV10": -1.38, "optB88-vdW": -1.27, "RPBE": -1.16, "range": "0.22 eV, 17% of their mean size (0.11 eV without RPBE)", "signs": "agree"}, "clean": {"rev-vdW-DF2": -1.25, "r²SCAN+rVV10": -1.34, "optB88-vdW": -1.24, "RPBE": -1.12}}, "rise_of_the_top_from_the_clean_face_eV": {"rev-vdW-DF2": 0.91, "r²SCAN+rVV10": 0.95, "optB88-vdW": 0.85, "RPBE": 1.32, "range": "0.47 eV, 47% of their mean size (0.10 eV without RPBE)", "signs": "agree"}, "rates": {"about": "By transition-state theory, at kT/h over the highest in free energy of the top and the two sides, with no tunnelling, diffusion or count of equivalent paths. Where two fragments meet, a constant is per site, and is to be multiplied by both coverages. The adsorbate's atoms vibrate harmonically on a rigid slab, with imaginary modes and those under 50 cm⁻¹ raised to that, which understates the entropy of what is loosely bound. They leave out the layer's own vibrations and the entropy of its arrangements.", "°C": [200, 300, 400], "forward": {"rev-vdW-DF2_zero_point_change_to_the_top_eV": -0.19, "rev-vdW-DF2_prefactor_over_the_top_at_300_°C_per_s": "1.2e+12", "log10_rate_constant_per_s": {"rev-vdW-DF2": [9.3, 9.8, 10.2], "r²SCAN+rVV10": [9.5, 9.9, 10.3], "optB88-vdW": [7.9, 8.7, 9.2], "RPBE": [4.0, 5.4, 6.4], "range": [5.5, 4.5, 3.9], "range_without_RPBE": [1.6, 1.2, 1.1]}}, "backward": {"rev-vdW-DF2_zero_point_change_to_the_top_eV": -0.09, "rev-vdW-DF2_prefactor_over_the_top_at_300_°C_per_s": "3.0e+13", "log10_rate_constant_per_s": {"rev-vdW-DF2": [-4.3, -1.1, 1.1], "r²SCAN+rVV10": [-5.0, -1.6, 0.7], "optB88-vdW": [-5.3, -2.0, 0.4], "RPBE": [-8.1, -4.2, -1.5], "range": [3.8, 3.1, 2.6], "range_without_RPBE": [1.0, 0.9, 0.7]}}, "from_the_gas": {"about": "Of an ideal gas that is trapped at every collision, and then either leaves or takes this step, on 15 sites a nm². It assumes a free way to where the path begins, which may be a ready hole in the layer, so the real chance may be orders of magnitude lower.", "collisions_per_site_and_s_at_10_Pa": [14000.0, 13000.0, 12000.0], "log10_chance_per_collision_if_the_way_in_is_free": {"rev-vdW-DF2": [-0.5, -1.0, -1.4], "r²SCAN+rVV10": [-0.1, -0.4, -0.7], "optB88-vdW": [-0.6, -1.1, -1.5], "RPBE": [-14.6, -12.8, -11.4], "range": [14.5, 12.4, 10.7], "range_without_RPBE": [0.5, 0.7, 0.8]}}}, "in_rev-vdW-DF2": {"apart": {"N2H4*": "N to 1 Mo", "H*": "H to 3 Mo", "NH2NH*": "N to 2 Mo; N to 1 Mo"}, "along_the_path": {"before": {"eV_against_the_top_on_the_structures_mesh": -0.42, "parting_N1–H3_Å": 1.03, "bonded": "N to 1 Mo (×2)"}, "top": {"eV_against_the_top_on_the_structures_mesh": 0.0, "parting_N1–H3_Å": 1.38, "bonded": "N to 1 Mo (×2); H to 1 Mo"}, "after": {"eV_against_the_top_on_the_structures_mesh": -1.4, "parting_N1–H3_Å": 2.73, "bonded": "N to 2 Mo; H to 3 Mo; N to 1 Mo"}}, "at_the_top": {"bonds_to_the_slab_Å": {"N1–Mo(s)": [2.21], "H3–Mo(s)": [1.98], "N4–Mo(s)": [2.27]}, "own_bonds_Å": {"N1–H2": 1.03, "N1–N4": 1.42, "N4–H5": 1.03, "N4–H6": 1.03}, "bader_charge_e": -0.43, "bader_charges_e": {"N1": -0.73, "H2": 0.33, "H3": -0.0, "N4": -0.74, "H5": 0.35, "H6": 0.36}, "work_function_eV": {"the_layer_alone": 3.07, "with_it": 2.83}, "wavenumbers_cm-1": "1301i 162 195 254 337 397 416 526 834 905 1043 1188 1261 1368 1544 3217 3294 3300", "to_the_nearest_spectators_Å": ["H6–H(l) 2.01", "H2–H(l) 2.11", "H2–H(l) 2.13"], "structure_Å": "N1 0.00 0.00 1.79; H2 0.48 0.07 2.69; H3 0.13 -1.15 1.03; N4 -1.41 0.12 1.90; H5 -1.83 -0.62 2.49; H6 -1.68 1.05 2.26; Mo(s) 0.72 0.20 -0.29; Mo(s) -2.09 0.23 -0.27; H(l) -2.11 2.86 3.01; H(l) 1.18 2.06 2.69; H(l) 2.10 -1.24 2.26"}}, "notes": ["In RPBE the reactant lies above the free molecule at this structure, so barriers and rates from that state mean little there."], "doubts": ["The barrier to getting through the layer from the gas has no estimate here, and may be what limits this step."], "run_times": ["a search for a fragment's layers with the learned potential PET-MAD (136 atoms): 2,316 s on 16 vCPUs (AMD EPYC).", "anneals by molecular dynamics, and relaxations with a learned potential, and not DFT (109 atoms): 113 s on one shared H100.", "relaxations with a learned potential, and not DFT (109 atoms): 2 s on one shared H100.", "rev-vdW-DF2 relaxation of a slab in our DFT code, 5 runs (109 atoms): 74 to 183 s each on 16 vCPUs (AMD EPYC).", "rev-vdW-DF2 single point on a slab in our DFT code, with a search for lower electronic states, 3 runs (109 to 115 atoms): 50 to 559 s each on 16 vCPUs (AMD EPYC).", "a search for a fragment's poses with the learned potential PET-MAD (70 atoms): 176 s on 16 vCPUs (AMD EPYC).", "a search for a step's saddles with the learned potential PET-MAD, 2 runs (70 to 115 atoms): 1,137 to 1,757 s each on 16 vCPUs (AMD EPYC, Intel Xeon).", "a search for a fragment's poses among spectators with the learned potential PET-MAD (115 atoms): 798 s on 16 vCPUs (Intel Xeon).", "rev-vdW-DF2 search for a saddle and its ends in our DFT code, with the learned potential PET-MAD choosing the steps (115 atoms): 1,614 s on 16 vCPUs (Intel Xeon).", "r²SCAN+rVV10 single point on a slab in our DFT code, with a search for lower electronic states, 2 runs (109 to 115 atoms): 133 to 159 s each on 16 vCPUs (AMD EPYC).", "optB88-vdW single point on a slab in our DFT code, with a search for lower electronic states, 2 runs (109 to 115 atoms): 53 to 82 s each on 16 vCPUs (AMD EPYC).", "RPBE single point on a slab in our DFT code, with a search for lower electronic states, 2 runs (109 to 115 atoms): 41 to 45 s each on 16 vCPUs (AMD EPYC).", "rev-vdW-DF2 force constants of an adsorbate by finite differences in our DFT code (115 atoms): 594 s on 16 vCPUs (AMD EPYC)."]}